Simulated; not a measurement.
{"formula": "Al2WO6", "space_group": "P-31m", "property": "phonon spectrum", "method": {"name": "harmonic phonons by finite displacements in r²SCAN", "program": "The DFT code for the forces and phonopy 4.13 for the interpolation, with our own scripts for the force constants and sums", "known_error": "In our tests of r²SCAN on insulators without moments, the highest optical frequency at Γ, without any longitudinal shift, was typically 1.3% from the measured one (91 crystals) and the entropy at 298 K 1.2% (62), with nine in ten within about 6 and 4%, but one soft polar mode was 30% too low."}, "notes": ["The force constants are from frozen waves at 8 distinct wavevectors, on a superlattice that is at least 12 Å across.", "The LO–TO splitting is from Born charges and ε∞ found by perturbation theory with r²SCAN.", "The sums over the modes are given whether or not the crystal survives to each temperature, and leave out anharmonicity and thermal expansion.", "An instability between the calculated wavevectors could be missed, as could a weak one to a uniform strain.", "The Debye temperature is that of a Debye spectrum with the same mean frequency, and can lie far from the usual one, which rests on the sound waves.", "The dispersion's lines are in the reciprocal axes of the conventional cell, and run from Γ up to the wave that doubles the primitive cell. A point with * is interpolated, which is least sure for the lowest branches, and can make a real mode imaginary. At ζ = 0 the longitudinal modes have their shift for that direction.", "The values leave out spin–orbit coupling.", "The remaining notes are on the crystal's structure and ground state.", "The gap in r²SCAN is typically 20 to 30% too narrow, by our tests."], "structure": {"cell": {"a": 4.755, "c": 4.274}, "sites": [["Al", "2c", "1/3", "2/3", 0], ["W", "1b", 0, 0, 0.5], ["O", "6k", 0.331, 0, 0.2405]], "relaxed_in": "r²SCAN", "starting_structure": "a calculated one, made by putting other elements into a structure from the Materials Project or the Crystallography Open Database and relaxing it with the learned potential PET-OMat"}, "values": {"has_imaginary_modes": false, "highest_frequency_cm-1": 893, "optical_frequencies_at_gamma_cm-1": [263, 273, 306, 306, 360, 360, 397, 397, 430, 476, 476, 507, 507, 507, 527, 527, 539, 548, 548, 553, 580, 704, 704, 879], "frequencies_at_zone_boundary_cm-1": {"L": [107, 170, 186, 227, 301, 312, 321, 361, 383, 390, 407, 438, 441, 447, 473, 482, 528, 533, 534, 536, 536, 590, 593, 625, 762, 790, 872], "M": [144, 169, 183, 250, 271, 278, 318, 321, 369, 415, 421, 438, 438, 458, 467, 469, 524, 530, 555, 563, 576, 581, 601, 676, 761, 810, 885], "A": [165, 165, 229, 254, 254, 300, 310, 310, 343, 360, 360, 422, 422, 480, 532, 532, 533, 557, 575, 575, 583, 584, 584, 686, 686, 840, 888]}, "dispersion_cm-1": {"(ζ, 0, 0)": {"ζ = 0": [0, 0, 0, 263, 273, 306, 330, 360, 360, 397, 430, 453, 476, 476, 507, 507, 527, 527, 539, 541, 548, 553, 580, 704, 704, 853, 879], "ζ = 1/4*": [93, 116, 152, 251, 280, 304, 307, 354, 364, 386, 428, 450, 451, 463, 480, 505, 521, 530, 532, 559, 563, 577, 579, 699, 728, 831, 884], "ζ = 1/2": [144, 169, 183, 250, 271, 278, 318, 321, 369, 415, 421, 438, 438, 458, 467, 469, 524, 530, 555, 563, 576, 581, 601, 676, 761, 810, 885]}, "(ζ, ζ, 0)": {"ζ = 0": [0, 0, 0, 263, 273, 306, 330, 360, 360, 397, 430, 453, 476, 476, 507, 507, 527, 527, 539, 541, 548, 553, 580, 704, 704, 853, 879], "ζ = 1/3*": [159, 159, 195, 216, 263, 263, 340, 397, 402, 402, 407, 407, 446, 446, 485, 490, 490, 514, 519, 586, 586, 601, 601, 660, 787, 787, 885], "ζ = 1/2": [144, 169, 183, 250, 271, 278, 318, 321, 369, 415, 421, 438, 438, 458, 467, 469, 524, 530, 555, 563, 576, 581, 601, 676, 761, 810, 885]}, "(0, 0, ζ)": {"ζ = 0": [0, 0, 0, 273, 306, 306, 348, 360, 360, 397, 397, 476, 476, 507, 507, 507, 527, 527, 533, 539, 548, 548, 580, 704, 704, 859, 879], "ζ = 1/4*": [114, 114, 152, 280, 290, 290, 339, 339, 353, 407, 407, 422, 422, 504, 506, 506, 516, 560, 560, 562, 562, 566, 573, 698, 698, 841, 887], "ζ = 1/2": [165, 165, 229, 254, 254, 300, 310, 310, 343, 360, 360, 422, 422, 480, 532, 532, 533, 557, 575, 575, 583, 584, 584, 686, 686, 840, 888]}}, "density_of_states": {"bin_width_cm-1": 50, "percent_of_modes": [0, 1, 4, 6, 3, 7, 7, 9, 10, 11, 12, 14, 2, 2, 2, 3, 3, 4]}, "mean_frequency_cm-1": 460, "mean_frequency_by_element_cm-1": {"Al": 417, "W": 207, "O": 516}, "debye_temperature_of_the_mean_frequency_K": 882, "widest_gap_cm-1": 8, "branch_groups": [{"branches": 26, "range_cm-1": [0, 859], "kinetic_energy_percent": {"O": 66, "Al": 23, "W": 12}}, {"branches": 1, "range_cm-1": [867, 893], "kinetic_energy_percent": {"O": 93}}], "zero_point_energy_meV_per_atom": 85.5, "vibrational_free_energy_meV_per_atom": {"50 K": 85, "100 K": 85, "200 K": 81, "298 K": 71, "600 K": 9, "1000 K": -127}, "vibrational_entropy_J_per_K_mol_atoms": {"50 K": 0.3, "100 K": 1.7, "200 K": 6.8, "298 K": 12.5, "600 K": 26.4, "1000 K": 38.3}, "isochoric_heat_capacity_J_per_K_mol_atoms": {"50 K": 0.8, "100 K": 3.9, "200 K": 11.6, "298 K": 16.7, "600 K": 22.3, "1000 K": 23.9}, "isochoric_specific_heat_at_298_K_J_per_g_K": 0.45, "mean_on_site_force_constant_N_per_m": {"Al": 309, "W": 646, "O": 277}, "rms_displacement_along_one_axis_at_298_K_Å": {"Al": 0.056, "W": 0.041, "O": 0.059}, "rms_displacement_along_one_axis_at_0_K_Å": {"Al": 0.042, "W": 0.023, "O": 0.048}, "rms_displacement_by_axis_at_298_K_Å": {"Al": {"c": 0.061, "perpendicular to c": 0.053}, "W": {"c": 0.039, "perpendicular to c": 0.043}, "O": {"c": 0.059, "perpendicular to c": 0.059}}}, "ground_state": {"method": "r²SCAN", "program": "dft", "energy_above_hull_meV_per_atom": 35, "magnetic_order": "none"}, "notes_on_the_results": {"notes": ["The optical frequencies at Γ are without the shift of the longitudinal modes, which takes none above the highest.", "The zone's boundary is listed only where a wave doubles the cell. The softest mode there has 75% of its kinetic energy on W and 19% on Al.", "The remaining notes are on the crystal's structure and ground state.", "Another structure of this formula, one from Alexandria in space group P4_2/mnm, lies 22 meV per atom below the crystal."]}, "run_times": {"this_property": ["r²SCAN single point, 9 runs (9 atoms, 384 k-points): 9 to 27 s each on 4 vCPUs (AMD EPYC), summing to 3.2 min.", "r²SCAN single point, 45 runs: from 11 s (18 atoms, 192 k-points) to 63 s (54 atoms, 4×4×4 k-mesh) on 16 vCPUs, summing to 21 min.", "r²SCAN DFPT permittivity and Born charges with their ground state (9 atoms, 150 k-points, further k-points of its own for the field's response): 12 s on 4 vCPUs (AMD EPYC).", "phonopy, phonon spectrum and thermal properties from given force constants (9 atoms): 3 s on 4 vCPUs (Intel Xeon).", "phonopy, phonon density of states from given force constants (9 atoms): 2 s on 4 vCPUs (Intel Xeon).", "phonopy, phonon dispersion from given force constants (9 atoms): 1 s on 4 vCPUs (Intel Xeon).", "Together these used 5.8 vCPU-hours."]}}